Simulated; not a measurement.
{"formula": "Co5(P2O7)4", "space_group": "P-1", "property": "relaxed structure and formation energy", "method": {"name": "r²SCAN+U (U = 2.3 eV on Co)", "program": "dft", "known_error": "On oxides and halides with a U in our tests, it missed measured formation enthalpies by 0.03 eV per atom and volumes by 1% on average. Its competing phases and elements may have used any of our builds. Put on one zero, their energies agreed within 0.13 meV per atom in nine of ten, but about one magnetic run in fifty ended in another state."}, "notes": ["The hull is built from a list of measured and predicted phases of these elements, in the same method. Most of those were relaxed by a learned potential and then loosely by DFT, which in a few left the potential's cell as it was.", "The energies of the metals with a U, and of O₂, F₂ and Cl₂, each have a shift that is fitted to measured formation enthalpies.", "A label such as Co1 counts that element's sites, in the structure's order.", "The formation energy is relative to Co's fitted energy, black P (measured enthalpies usually start from red P or else from white P, which lies higher) and O₂'s fitted energy.", "Its gap is called direct or indirect in the zone of the magnetic cell, which is twice as large as the crystal's primitive cell and folds its bands.", "In our tests on oxides, the gap in r²SCAN with a U missed measured ones by 0.5 eV on average, and was about as often too wide as too narrow.", "r²SCAN+U can choose the wrong magnetic order, or give one to a crystal that really has none."], "caution": "Some of these results are doubtful; see the notes after them.", "structure": {"cell": {"a": 7.488, "b": 7.659, "c": 10.105, "alpha": 70.15, "beta": 86.65, "gamma": 87.07}, "sites": [["Co", "1a", 0, 0, 0], ["Co", "2i", 0.2419, 0.387, 0.3848], ["Co", "2i", 0.2569, 0.3379, 0.9404], ["P", "2i", 0.0508, 0.2591, 0.6885], ["P", "2i", 0.1816, 0.0557, 0.2612], ["P", "2i", 0.3439, 0.7168, 0.9843], ["P", "2i", 0.3408, 0.6965, 0.6992], ["O", "2i", 0.0148, 0.9246, 0.3281], ["O", "2i", 0.1256, 0.1955, 0.8373], ["O", "2i", 0.1083, 0.6075, 0.3219], ["O", "2i", 0.1557, 0.2041, 0.3298], ["O", "2i", 0.1319, 0.1475, 0.1022], ["O", "2i", 0.1972, 0.8418, 1.0157], ["O", "2i", 0.1992, 0.3301, 0.5781], ["O", "2i", 0.2119, 0.5395, 0.7757], ["O", "2i", 0.2654, 0.8422, 0.5767], ["O", "2i", 0.2927, 0.5144, 0.0398], ["O", "2i", 0.354, 0.9499, 0.2767], ["O", "2i", 0.3817, 0.7829, 0.8198], ["O", "2i", 0.4794, 0.3925, 0.3313], ["O", "2i", 0.5134, 0.7537, 0.0478]], "relaxed_in": "r²SCAN+U (U = 2.3 eV on Co)", "before_relaxation": {"source": "a calculated one from the Alexandria database", "space_group": "P-1", "cell": {"a": 7.538, "b": 7.787, "c": 10.261, "alpha": 70.73, "beta": 88.4, "gamma": 86.86}, "sites": [["Co", "1a", 0, 0, 0], ["Co", "2i", 0.2362, 0.3745, 0.3938], ["Co", "2i", 0.2668, 0.3307, 0.9346], ["P", "2i", 0.0376, 0.2562, 0.6897], ["P", "2i", 0.1995, 0.0529, 0.2588], ["P", "2i", 0.3365, 0.7067, 0.978], ["P", "2i", 0.3466, 0.6898, 0.694], ["O", "2i", 0.0307, 0.9288, 0.3199], ["O", "2i", 0.1136, 0.2, 0.8389], ["O", "2i", 0.1185, 0.6056, 0.3287], ["O", "2i", 0.1609, 0.2125, 0.3141], ["O", "2i", 0.1628, 0.1285, 0.0979], ["O", "2i", 0.1841, 0.8365, 0.9898], ["O", "2i", 0.1858, 0.3112, 0.5824], ["O", "2i", 0.2296, 0.5267, 0.7633], ["O", "2i", 0.2571, 0.8416, 0.5825], ["O", "2i", 0.281, 0.5086, 0.0318], ["O", "2i", 0.372, 0.9471, 0.2933], ["O", "2i", 0.3989, 0.7612, 0.821], ["O", "2i", 0.4745, 0.3825, 0.3506], ["O", "2i", 0.4965, 0.7418, 0.056]]}}, "values": {"formation_energy_eV_per_atom": -1.913, "energy_above_hull_meV_per_atom": 128, "band_gap_eV": 0.13, "gap_is_direct": true, "least_direct_gap_eV": 0.13, "density_g_per_cm3": 3.02, "volume_Å3_per_atom": 13.27, "magnetic_order": "antiferromagnetic", "kind_of_order_is_decided_in_this_method": false, "net_moment_μB_per_formula_unit": 0.0, "dimensions_of_bonding": 3, "is_polar": false, "nearest_neighbours_Å": {"P–O": 1.48, "Co–O": 1.82}, "neighbours": {"Co1": "6 O (2 at 1.84, 2 at 2.03 and 2 at 2.08 Å) [CoO₆ octahedron, uneven bonds, angles 78 to 102°]", "Co2": "4 O (2 at 1.83, 1 at 1.85 and 1 at 1.86 Å) [CoO₄ tetrahedron, angles 99 to 118°]", "Co3": "5 O at 1.82 to 2.06 Å [distorted CoO₅ square pyramid]", "P1, P2, P3 and P4": "4 O at 1.48 to 1.62 Å", "O1 and O12": "2 P at 1.58 to 1.62 Å (134° apart)", "O2 and O5": "1 P at 1.54 to 1.58 Å and 2 Co at 2.00 to 2.08 Å", "O3, O4, O6, O7, O8, O10, O13 and O14": "1 P at 1.51 to 1.54 Å and 1 Co at 1.82 to 1.97 Å (P–O–Co 126 to 163°)", "O9 and O11": "1 P at 1.48 Å"}, "shortest_distances_of_other_pairs_Å": {"Co–Co": 3.17}, "lowest_mixture_of_other_formulas": [{"formula": "CoP2O6", "space_group": "C2/c", "share_of_atoms": 0.658, "formation_energy_eV_per_atom": -2.231, "structure_is_from": "the Materials Project"}, {"formula": "Co2P2O7", "space_group": "P2_1/c", "share_of_atoms": 0.268, "formation_energy_eV_per_atom": -2.133, "structure_is_from": "the Materials Project"}, {"formula": "O2", "share_of_atoms": 0.073}], "energy_above_that_mixture_meV_per_atom": 128}, "notes_on_the_results": {"notes": ["DFT reaches this structure both by itself and after a learned potential has taken the relaxation's first steps. No distortion of lower symmetry was looked for, except any that an order of spins or orbitals brings, so the crystal may be unstable against one.", "Through its 6 O, Co1 shares edges with 2 Co, and corners with 6 P. Through its 4 O, Co2 shares corners with 4 P. Through its 5 O, Co3 shares an edge with 1 Co, and corners with 5 P. Through its 4 O, P1 shares corners with 4 Co and 1 P (P–O–P 134°). Through their 4 O, P2 and P3 each share corners with 3 Co and 1 P (P–O–P 134°). Through its 4 O, P4 shares corners with 2 Co and 1 P (P–O–P 134°).", "No other structure of this formula was found to lie lower.", "Occupations of the d shells' natural orbitals, out of 1 for each spin, with U = 2.3 eV on Co: Co1, majority 1.00 × 3, 0.99 × 2 and minority 0.99, 0.31, 0.21, 0.19, 0.16; Co2, majority 1.00, 0.99 × 4 and minority 0.98, 0.29, 0.25, 0.23, 0.12; Co3, majority 1.00 × 3, 0.99 × 2 and minority 1.00, 0.32, 0.28, 0.16, 0.13.", "The electrons with a U may settle in several states, and this is the lowest that a search found in this cell."]}, "run_times": {"relaxation_and_ground_state": ["The learned potential PET-OMat, first guess at the structure, which DFT may not use (41 atoms): 22 s on 4 vCPUs (AMD EPYC).", "r²SCAN+U single point, 57 runs: from 20 s (41 atoms, 18 k-points, spin-polarised) to 4.3 min (82 atoms, 96 k-points, spin-polarised) on 16 vCPUs (AMD EPYC), summing to 66 min.", "r²SCAN+U search for the lowest filling of the orbitals, 3 runs (spin-polarised, light settings): from 50 s (82 atoms, 4 k-points) to 4.8 min (41 atoms, 8 k-points) on 16 vCPUs (AMD EPYC), summing to 10 min.", "r²SCAN+U relaxation, 5 runs (spin-polarised): from 1.9 min (41 atoms, 32 k-points, 11 steps) to 4.8 min (82 atoms, 40 k-points, 12 steps) on 16 vCPUs (AMD EPYC), summing to 15 min.", "r²SCAN+U single point with band energies, 2 runs (82 atoms, 96 k-points, spin-polarised): 3.1 min (bands at 25 k-points) and 5.4 min (bands at 90 k-points) on 16 vCPUs (AMD EPYC).", "Together these used 27 vCPU-hours."]}}